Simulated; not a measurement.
{"material": "amorphous Ni₇₅B₂₅", "nominal_atomic_percent": {"B": 25, "Ni": 75}, "how_its_cells_were_made": "The learned potential PET-MAD-S 1.6 cooled 6 melts of about 100 atoms (starting temperature 2400 to 2500 K) at 65 to 69 K/ps, with its pressure corrected to DFT's, to 45% of their starting temperature, and then to 300 K in a few ps. VASP, in r²SCAN at one k-point, with collinear spin from a ferromagnetic start, then relaxed each glass's atoms and volume at 0 K. So fast a quench leaves more disorder than a real glass has, and the composition may really crystallise or unmix.", "cell": "Number 1 of 6. One cell's values scatter about the glass's.", "atoms_in_the_cell": {"B": 24, "Ni": 73}, "structure": {"method": "A learned potential's quench, relaxed in r²SCAN by VASP.", "cubic_cell_side_angstrom": 9.677, "positions_angstrom": {"B": [[6.23, 3.81, 2.41], [6.99, 6.71, 5.84], [0.6, 2.65, 7.76], [7.75, 1.05, 2.28], [5.86, 0.43, 2.25], [0.85, 9.35, 9.47], [3.33, 2.46, 1.91], [3.76, 0.56, 8.57], [0.71, 6.93, 6.88], [3.6, 6.96, 3.06], [2.01, 4.53, 4.88], [7.72, 4.45, 8.22], [9.49, 8.44, 3.28], [2.77, 5.68, 9.17], [6.75, 6.86, 2.82], [3.04, 8.81, 2.27], [6.08, 0.38, 6.41], [0.79, 1.57, 4.54], [1.26, 2.25, 9.48], [9.34, 4.52, 1.42], [5.24, 2.94, 8.88], [4.21, 7.58, 6.06], [7.11, 8.1, 8.68], [5.03, 6.1, 0.07]], "Ni": [[2.79, 5.05, 2.98], [7.64, 5.18, 2.27], [7.85, 2.88, 1.55], [5.43, 2.29, 1.21], [4.32, 4.6, 8.22], [3.97, 2.32, 7.32], [7.97, 3.58, 3.96], [2.37, 0.8, 5.48], [0.35, 8.33, 5.21], [4.49, 3.4, 3.2], [1.89, 0.91, 1.19], [4.75, 1.85, 5.23], [5.59, 7.19, 4.44], [3.24, 6.28, 4.91], [1.9, 1.07, 7.95], [0.04, 4.95, 7.48], [1.32, 5.65, 1.07], [9.34, 3.52, 9.43], [1.59, 3.34, 1.41], [6.42, 1.97, 3.41], [5.62, 0.95, 8.33], [3.9, 6.93, 8.02], [3.39, 2.27, 9.59], [8.61, 5.75, 9.57], [1.99, 3.93, 8.65], [6.23, 4.46, 0.3], [0.08, 2.27, 2.79], [8.45, 2.9, 7.16], [9.11, 6.99, 1.99], [6.49, 6.09, 8.26], [2.31, 8.03, 6.47], [2.26, 2.75, 3.83], [6.07, 3.46, 7.0], [3.43, 6.99, 0.99], [7.71, 0.04, 7.66], [5.98, 8.06, 6.93], [6.08, 4.8, 4.32], [2.33, 5.52, 6.94], [1.45, 9.68, 3.38], [6.81, 7.08, 0.85], [5.75, 9.58, 4.43], [0.0, 1.12, 6.29], [3.74, 4.45, 0.86], [4.22, 0.21, 0.87], [7.19, 2.46, 9.01], [8.76, 0.59, 4.05], [5.16, 5.76, 2.27], [3.92, 0.93, 3.1], [9.31, 0.09, 1.64], [5.23, 8.27, 9.27], [8.83, 8.21, 9.57], [8.17, 6.66, 4.24], [7.45, 8.7, 2.77], [2.0, 3.05, 6.39], [5.21, 5.79, 6.3], [4.14, 9.54, 6.74], [7.26, 1.67, 5.65], [1.5, 7.11, 3.35], [1.17, 6.86, 8.77], [2.68, 8.72, 8.97], [7.68, 8.73, 5.44], [0.39, 8.87, 7.59], [8.41, 7.15, 7.22], [0.37, 4.77, 3.19], [7.78, 4.95, 6.08], [7.01, 0.17, 0.56], [9.31, 1.15, 9.01], [5.08, 8.25, 2.33], [3.92, 4.04, 5.46], [0.14, 3.4, 5.18], [0.56, 5.87, 5.27], [3.46, 8.58, 4.33], [1.38, 8.18, 1.28]]}}, "density": {"method": "The volume that VASP's r²SCAN gave after the learned potential's quench.", "known_error": "Against 31 measured amorphous metals it was 3% high on average, and its root-mean-square error in a change was 9%.", "g_per_cm3": 8.33}}